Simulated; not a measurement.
{"material": "amorphous Ge₄₃Sb₂₃Te₃₄", "family": "infrared chalcogenide glasses", "design": {"base": "Ge", "second": "Te", "second_percent": 34, "third": "Sb", "third_percent": 23, "fourth": null, "fourth_percent": 0}, "nominal_atomic_percent": {"Ge": 43.0, "Sb": 23.0, "Te": 34.0}, "method": "One cell of this glass, which learned potentials quenched from the melt and DFT then relaxed. One cell's values scatter about the glass's. The melts were cooled under a load, which was chosen to bring six trial glasses near their measured densities. So fast a quench leaves more disorder than a real glass has, and the composition may really crystallise or unmix. VASP then calculated the cells in r²SCAN+rVV10 at one k-point, without spin. A cell counts as relaxed if no force is over 0.15 eV/Å. A learned potential proposes how the ions follow a strain or a field, and directions in which it slides are pinned. That can leave one cell's modulus a fifth too high. The moduli are Voigt's averages, an upper bound. Neighbours are counted within 0.4 Å of the sum of their covalent radii but not across four-membered rings, and their means are over the atoms. The mean bond length averages each kind of bond's median. The formation energy is from the elements' crystals and molecules, whose runs had their own cutoff and k-meshes, with no correction. The electrons' responses are plain r²SCAN's. The spectrum is of independent electrons on a finer mesh, with the empty bands raised by HSE06's shift. Tauc's line is fitted where α is 100,000 to 400,000 per cm. The index is at 1550 nm, from that spectrum alone. The index leaves out the defects' absorption, below the Tauc gap or under 0.25 eV in r²SCAN. A nearly gapless cell's index can be a fifth from the others'.", "check_against_measurements": {"summary": "Against measurements on chalcogenide films and glasses, this method's mean error, and its root-mean-square error in a change, were: density 3% low and 4% (32 cases, and 1 with no value); Young's modulus 14% low and 20% (32 cases); index 7% high and 11% (18 cases); dielectric constant κ 4% high and 24% (8 cases, and 2 with no value); Tauc gap 22% low and 29% (27 cases). Over amorphous materials of all sorts, they were 1% high and 2% for 50 bond lengths, and 1% high and 13% for 53 coordination numbers. Between like materials the Tauc gap did no better than predicting no change. There were too few cases to judge dielectric constant κ. No formation energy or thermal conductivity was compared.", "properties": {"density": {"bar": "met", "least_change_taken_as_resolved": "10%"}, "Young's modulus": {"bar": "missed, with an error in a change of 20%, against a bar of 13% and 44% for predicting no change", "least_change_taken_as_resolved": "22%"}, "refractive index": {"bar": "missed, with an error in a change of 11%, against a bar of 3.5% and 22% for predicting no change", "least_change_taken_as_resolved": "13%"}, "mean bond length": {"bar": "missed, with an error in a change of 2.7% among films, against a bar of 2% and 22% for predicting no change", "least_change_taken_as_resolved": "4%"}, "mean coordination number": {"bar": "missed, with an error in a change of 13% (15% among films), against a bar of 10% and 69% for predicting no change", "least_change_taken_as_resolved": "17%"}}, "failed": {"Tauc gap, between like materials": "an error in a change of 29%, against a bar of 9% and 24% for predicting no change"}}, "atoms_in_the_cell": {"Ge": 44, "Sb": 24, "Te": 35}, "density_g_per_cm3": 5.635, "youngs_modulus_gpa": 33.974, "mean_coordination": 3.126, "mean_bond_length_angstrom": 2.678, "formation_energy_ev_per_atom": 0.101, "refractive_index": 5.21, "bulk_modulus_gpa": 24.81, "shear_modulus_gpa": 13.357, "hse06_gap_between_levels_at_gamma_ev": 0.297, "failures": ["It gave no response to a field. Its gap in r²SCAN is under 0.25 eV, which is too narrow for a finite field."], "structure_from_the_learned_potential": {"cubic_cell_side_angstrom": 14.574, "positions_angstrom": {"Ge": [[10.977, 4.667, 1.031], [9.552, 10.272, 2.836], [1.529, 0.818, 6.491], [1.278, 4.374, 6.112], [11.26, 6.542, 14.051], [10.462, 2.891, 13.985], [6.949, 5.945, 8.865], [2.989, 4.775, 0.86], [5.342, 9.486, 7.387], [4.092, 2.721, 4.041], [11.437, 8.906, 0.208], [14.475, 1.153, 8.245], [11.259, 13.329, 3.782], [3.017, 2.68, 6.245], [6.038, 8.635, 11.554], [11.086, 0.839, 2.404], [9.232, 1.353, 0.829], [2.33, 11.446, 1.777], [12.899, 11.092, 12.252], [12.458, 1.695, 12.988], [13.12, 4.144, 2.261], [3.536, 0.46, 9.518], [0.664, 7.361, 3.148], [2.357, 8.947, 2.073], [3.662, 8.673, 10.799], [13.456, 13.408, 4.958], [7.518, 3.456, 6.096], [9.418, 9.957, 5.243], [8.93, 13.995, 4.789], [4.579, 1.422, 13.941], [6.209, 6.636, 13.01], [2.738, 11.718, 4.172], [10.571, 4.351, 10.623], [1.855, 13.955, 13.64], [14.42, 7.799, 12.249], [12.389, 6.183, 5.744], [1.259, 1.0, 10.301], [10.461, 7.083, 7.252], [4.41, 12.045, 0.669], [7.598, 2.779, 1.994], [2.823, 13.571, 7.501], [10.417, 10.892, 8.694], [3.687, 5.035, 3.248], [4.984, 0.261, 11.71]], "Sb": [[13.214, 13.432, 7.704], [8.577, 3.612, 12.229], [2.031, 2.111, 14.355], [6.847, 10.942, 12.575], [2.353, 6.53, 5.072], [5.331, 14.417, 1.42], [0.533, 5.036, 8.609], [4.282, 12.371, 12.632], [2.601, 11.109, 10.611], [2.795, 0.94, 2.521], [10.332, 8.496, 9.909], [6.533, 1.727, 4.182], [8.361, 12.594, 8.429], [0.286, 0.935, 4.174], [0.312, 11.104, 5.043], [12.851, 3.215, 8.08], [4.062, 7.339, 0.465], [8.529, 13.825, 13.939], [9.094, 4.806, 2.931], [0.972, 11.633, 7.824], [13.484, 3.646, 4.998], [4.29, 2.871, 8.568], [6.261, 10.124, 0.745], [7.342, 8.548, 9.23]], "Te": [[7.573, 11.726, 5.826], [11.483, 1.903, 10.285], [11.674, 10.41, 6.431], [6.697, 1.625, 7.887], [4.059, 9.466, 4.108], [0.398, 5.703, 1.079], [11.666, 12.658, 10.157], [8.984, 8.156, 1.551], [8.939, 6.443, 12.648], [10.339, 10.054, 12.59], [4.362, 13.389, 5.378], [5.669, 5.369, 6.639], [11.779, 11.323, 2.13], [8.401, 7.635, 5.648], [9.95, 0.045, 7.214], [2.297, 6.856, 12.112], [4.97, 11.579, 9.088], [9.333, 4.749, 8.219], [13.694, 9.347, 10.295], [5.649, 4.97, 10.939], [5.77, 6.517, 2.642], [3.425, 7.879, 8.35], [14.145, 7.358, 7.282], [10.354, 2.56, 4.314], [0.108, 13.717, 11.711], [13.405, 1.674, 1.326], [1.551, 3.217, 11.521], [12.948, 5.599, 12.244], [11.344, 13.827, 13.448], [0.336, 12.837, 0.924], [7.747, 12.043, 2.245], [5.927, 3.579, 0.071], [12.642, 7.671, 3.559], [14.279, 9.327, 14.299], [7.615, 0.419, 11.417]]}}, "structure_relaxed_by_dft": {"cubic_cell_side_angstrom": 14.611, "positions_angstrom": {"Ge": [[11.023, 4.624, 1.088], [9.565, 10.288, 2.809], [1.555, 0.822, 6.58], [1.236, 4.422, 6.152], [11.311, 6.522, 14.151], [10.473, 2.847, 14.085], [7.111, 5.922, 8.918], [2.885, 4.862, 0.816], [5.474, 9.41, 7.43], [4.065, 2.811, 4.109], [11.503, 8.951, 0.204], [14.551, 1.229, 8.348], [11.245, 13.316, 3.819], [2.972, 2.742, 6.302], [6.107, 8.674, 11.548], [11.077, 0.821, 2.48], [9.223, 1.322, 0.897], [2.347, 11.484, 1.848], [13.155, 11.073, 12.185], [12.448, 1.716, 12.923], [13.186, 4.078, 2.293], [3.55, 0.525, 9.557], [0.601, 7.44, 3.131], [2.395, 8.997, 2.187], [3.707, 8.683, 10.805], [13.478, 13.394, 4.912], [7.625, 3.309, 6.195], [9.414, 9.941, 5.241], [8.85, 13.975, 4.751], [4.504, 1.475, 13.949], [6.105, 6.68, 13.02], [2.793, 11.807, 4.246], [10.465, 4.348, 10.83], [1.903, 14.022, 13.748], [14.481, 7.744, 12.25], [12.378, 6.135, 5.651], [1.277, 1.058, 10.414], [10.545, 7.099, 7.247], [4.395, 12.109, 0.656], [7.591, 2.82, 2.001], [2.865, 13.596, 7.601], [10.512, 10.857, 8.683], [3.546, 5.068, 3.218], [4.947, 0.255, 11.743]], "Sb": [[13.354, 13.527, 7.706], [8.473, 3.645, 12.511], [1.95, 2.206, 14.463], [6.963, 10.982, 12.553], [2.232, 6.591, 5.076], [5.28, 14.513, 1.393], [0.379, 5.061, 8.648], [4.397, 12.341, 12.641], [2.655, 11.142, 10.654], [2.764, 1.04, 2.524], [10.508, 8.505, 10.018], [6.492, 1.778, 4.187], [8.486, 12.617, 8.47], [0.316, 0.932, 4.253], [0.359, 11.12, 5.09], [12.781, 3.16, 8.098], [3.945, 7.421, 0.451], [8.53, 13.876, 13.97], [9.133, 4.791, 2.974], [0.959, 11.638, 7.865], [13.526, 3.632, 5.02], [4.326, 2.963, 8.581], [6.258, 10.184, 0.688], [7.496, 8.543, 9.298]], "Te": [[7.558, 11.715, 5.912], [11.298, 1.886, 10.299], [11.7, 10.352, 6.407], [6.59, 1.446, 7.9], [4.149, 9.567, 4.148], [0.315, 5.758, 1.047], [11.85, 12.709, 10.022], [9.07, 8.196, 1.386], [8.905, 6.484, 12.887], [10.522, 10.167, 12.564], [4.364, 13.557, 5.417], [5.824, 5.272, 6.693], [11.8, 11.375, 2.086], [8.427, 7.587, 5.658], [9.975, 0.029, 7.13], [2.288, 6.764, 11.984], [4.916, 11.586, 8.99], [9.494, 4.709, 8.298], [13.742, 9.244, 10.217], [5.701, 4.968, 10.952], [5.654, 6.54, 2.6], [3.554, 7.812, 8.372], [14.115, 7.355, 7.209], [10.344, 2.54, 4.368], [0.098, 13.843, 11.866], [13.391, 1.599, 1.335], [1.712, 3.339, 11.496], [12.832, 5.541, 12.175], [11.313, 13.867, 13.349], [0.304, 12.739, 0.85], [7.718, 12.05, 2.269], [5.991, 3.647, 0.026], [12.597, 7.735, 3.539], [0.016, 9.542, 14.112], [7.584, 0.514, 11.474]]}}, "run_times": ["melt and quench on a learned NEP in LAMMPS, and an anneal on PET-MAD-S 1.6, 6 runs (97 to 103 atoms): 723 to 1,480 s each on 4 vCPUs (AMD EPYC, Intel Xeon).", "r²SCAN+rVV10 relaxation in VASP, 6 runs (97 to 103 atoms): 482 to 1,151 s each on 16 vCPUs (AMD EPYC, Intel Xeon).", "a step, with no result, 4 runs: 81 to 241 s each on 16 vCPUs (AMD EPYC, Intel Xeon).", "r²SCAN+rVV10 elastic constants in VASP, 6 runs (97 to 103 atoms): 802 to 1,581 s each on 16 vCPUs (AMD EPYC).", "HSE06 levels in VASP, 4 runs (97 to 103 atoms): 167 to 234 s each on 16 vCPUs (AMD EPYC, Intel Xeon).", "r²SCAN optical spectrum in VASP, 4 runs (97 to 103 atoms): 356 to 503 s each on 16 vCPUs (AMD EPYC, Intel Xeon)."]}